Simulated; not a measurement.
{"formula": "ScAg", "space_group": "Pm-3m", "property": "phonon-limited electrical resistivity", "method": {"name": "Harmonic phonons and their coupling to the electrons by linear response in r²SCAN, without spin–orbit coupling, and then the Boltzmann equation, whose result our own script scales to the converged plasma energy", "program": "dft", "known_error": "In our tests it gave 0.35 to 1.6 times the measured resistivities of 37 compounds, and typically 0.85 times."}, "notes": ["The mesh of phonons stands for a supercell 14 Å wide. The electrons' smearing of 0.4 eV, with which the phonons were calculated, can hide a weak charge-density wave. For the sums over the Fermi surface, the phonons and their coupling were interpolated onto a much denser mesh.", "The wire is a square one along an edge of the cubic cell, whose walls scatter every electron diffusely. Wires in other directions may differ: in our two tests on cubic metals, they gave up to 7% more in NiAl, and about twice as much in ReO₃.", "Spin fluctuations are left out, and if they are strong here they would add to the resistivity.", "In our tests on 20 superconductors, λ in r²SCAN was typically 1.5 times the value inferred from experiment."], "caution": "Some of these results are doubtful; see the notes after them.", "structure": {"cell": {"a": 3.415}, "sites": [["Sc", "1a", 0, 0, 0], ["Ag", "1b", 0.5, 0.5, 0.5]], "relaxed_in": "r²SCAN", "starting_structure": "a measured one from the Crystallography Open Database"}, "values": {"resistivity_300K_microohm_cm": 20, "resistivity_rise_300K_percent_per_K": 0.35, "resistivity_77K_microohm_cm": 4.2, "resistivity_of_8nm_wire_along_best_of_three_axes_300K_microohm_cm": 27, "current_weighted_mean_free_path_300K_nm": 5.1, "drude_lifetime_300K_fs": 8.4, "electronic_thermal_conductivity_by_wiedemann_franz_300K_W_per_m_K": 36, "plasma_energy_eV": 5.4, "root_mean_square_fermi_speed_1e6_m_per_s": 0.57, "states_of_both_spins_at_fermi_level_per_eV_per_atom": 0.68, "electron_phonon_coupling_lambda": 0.4, "transport_electron_phonon_coupling": 0.51, "phonon_energy_below_which_half_of_the_transport_coupling_lies_meV": 7.2, "phonon_energy_below_which_half_of_the_resistivity_at_77K_lies_meV": 6.7}, "ground_state": {"method": "r²SCAN", "program": "dft", "energy_above_hull_meV_per_atom": 0, "magnetic_order": "none"}, "notes_on_the_results": {"notes": ["In μΩ cm, the resistivity is 1207 times the transport coupling, λ_tr, over the square of the plasma energy in eV, times 0.98 for how fully 300 K excites the phonons, and times 0.97 for the rest: the current favours the states that scatter least, and the bands change within kT of the Fermi level. The rise with temperature and the value at 77 K are by Ziman's formula, which at 77 K lay 10 to 80% above the full Boltzmann equation in our tests.", "The mean free path isn't scaled to the converged plasma energy, and its convergence with the mesh for the Fermi surface wasn't checked. With an eighth of the points on the mesh for the Fermi surface, the resistivity comes out 3% lower, and the wire's differs by 8%. The full mesh's density of states is within 3% of the converged one. The phonons' own mesh wasn't refined. At q = (0.5, 0, 0) and q = (0.5, 0.5, 0) in the reciprocal axes of the cell that is given, where a distortion would double the primitive cell, the phonons are merely interpolated, so an instability there could be missed."]}, "run_times": {"this_property": ["r²SCAN single point (2 atoms, 256 k-points): 3 s on 4 vCPUs (AMD EPYC).", "r²SCAN relaxation, 2 runs (2 atoms, 2 steps): 7 s (2,916 k-points) and 8 s (5,324 k-points) on 4 vCPUs (AMD EPYC).", "r²SCAN DFPT electron–phonon coupling with its ground state, Boltzmann resistivity and Eliashberg equations (2 atoms, 1,458 k-points, 54-point q-mesh, 27,648-point fine k- and q-mesh): 9.6 min on 16 vCPUs (AMD EPYC).", "Together these used 2.6 vCPU-hours."]}}